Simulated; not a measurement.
{"material": "amorphous SiO₂/largely crystalline HfO₂ with an oxide layer of 75% Ga and 25% W", "family": "dipole layers between amorphous silica and largely crystalline hafnia", "design": {"dopant": "W", "codopant": "Ga", "share": 75}, "added_cations_1e14_per_cm2": {"Ga": 5.44, "W": 1.81}, "method": "Learned potentials made this structure. NEP89 quenched the two films, and PET-MAD relaxed them, and then, with every mass set to 25 u, melted the middle of the stack at 5000 K, held it at 3200 K for 4.5 ps, cooled it to 1400 K in 9 ps and then to 100 K, and relaxed it. r²SCAN at 500 eV (PAW, Γ point, dipole correction) then relaxed it for up to 12 steps, towards 0.12 eV/Å. Atoms tagged 0 stayed where the potentials put them, and those tagged 2 moved as one body. The undoped stacks' and crystalline oxides' values were calculated beforehand in the DFT code, with the same PAW files. A threshold shift is the vacuum step of a blank, which is the same stack with a layer of HfO₂, less this stack's.", "check_against_measurements": "This method missed its check: for six elements, differences between mean shifts were 0.32 V off, where 0.25 was allowed and predicting no change gives 0.44. That supports a large change's direction, and not its size. The other quantities are unchecked. No measured shift was compared for Ga. No measured shift was compared for W.", "limits": "There is no silicon channel, gate metal or fixed charge, and the layer was put at the interface by hand. The potentials have no explicit long-range electrostatics. PET-MAD's energies favour large dipoles more than r²SCAN's do, so it probably exaggerates differences between layers. The slab's free faces can set its gap. The melt's height is fixed by an assumed volume for each oxide, which the added thickness mostly repeats.", "note": "This is one small glass. Its step scatters from glass to glass by 0.6 to 1.2 V, depending on the layer, so only the mean of many is a prediction. A state's shares are as the DFT code divides it among the atoms, and another division would give other shares.", "zero_of_the_shifts": "The blank only adds HfO₂ to HfO₂, which should shift nothing, yet its vacuum step lies 0.26 ± 0.05 V from that of the stack with no layer, for an unknown cause. So the zero of these shifts is unsure by about that much, and those from the blank were mostly more negative than the measured ones.", "threshold_shift_of_all_cells_V": {"mean": 0.185, "standard_error": 0.071, "cells": 127, "mean_from_the_stack_with_no_layer": 0.453}, "r2SCAN": {"vacuum_step_hafnia_less_silica_eV": -1.82, "slab_gap_eV": 3.639, "highest_filled_state_shares": {"O": 0.95, "Si": 0.0, "Hf": 0.05, "Ga": 0.0, "W": 0.0}, "lowest_empty_state_shares": {"O": 0.4, "Si": 0.0, "Hf": 0.07, "Ga": 0.02, "W": 0.52}, "threshold_shift_V": 0.649, "largest_force_left_eV_per_angstrom": 0.761, "dopants": {"Ga": {"effective_coordination_number": 4.06, "oxygen_bond_angstrom": 1.863, "share_of_its_oxygens_on_Si": 0.1, "share_of_its_oxygens_on_Hf": 0.8}, "W": {"effective_coordination_number": 4.43, "oxygen_bond_angstrom": 1.846, "share_of_its_oxygens_on_Si": 0.0, "share_of_its_oxygens_on_Hf": 0.7}}, "Si_O_Si_bridges": 46, "oxygens_on_one_Si": 4, "O_O_bonds": 0}, "structure_from_the_learned_potentials": {"cell_angstrom": [10.5, 10.5, 29.0], "elements": "O O O O O Si Si O O O O O O O Si O O Si O O O Si Si Si Si O O Si O O O Si O Si O O O O O O O Si O O O Si O Si O O Si Si O O Si O Si O O Si Si O O O Si O Si O O Si O Si Hf Hf Hf Hf Hf O O O O Hf O O Hf O Hf Hf Hf O O O O Hf O Hf O O O O O O O O O O O O O O O Hf Hf O Hf O Hf O O O Hf O Hf O O O O Hf O Hf O Hf Hf Hf O O O O O O O O O Hf O O Ga O O O O O Ga O O O Ga O O O Ga O Ga W Ga W O", "tags": "11101111001111100001111010001011000001101101100001000001001011000110000121212121212221212211122211122221221121121221221211112211111121221221221111111111111111111111111", "positions_angstrom": [[3.101, 8.915, 12.628], [2.338, 7.732, 10.44], [2.109, 4.65, 10.091], [6.349, 4.383, 5.75], [7.065, 8.926, 9.353], [3.189, 7.528, 11.815], [1.544, 3.748, 11.34], [4.746, 7.404, 11.371], [3.03, 7.819, 6.102], [0.044, 4.913, 8.48], [10.298, 0.256, 9.978], [7.86, 3.611, 12.086], [8.524, 9.801, 11.648], [5.9, 5.153, 11.484], [2.146, 10.108, 13.063], [4.617, 9.996, 6.27], [5.6, 1.878, 5.756], [1.66, 4.864, 8.537], [2.139, 3.711, 7.504], [2.367, 3.699, 12.75], [7.418, 7.4, 11.424], [6.306, 3.607, 11.609], [2.464, 8.929, 9.386], [7.954, 4.515, 6.014], [6.067, 6.616, 10.896], [3.749, 8.804, 8.451], [10.024, 2.492, 7.436], [2.183, 3.877, 5.883], [6.297, 2.906, 10.122], [4.959, 3.397, 7.829], [0.648, 10.116, 12.413], [9.24, 3.136, 11.423], [3.728, 3.622, 5.453], [8.817, 10.15, 6.15], [9.662, 0.844, 5.418], [1.021, 2.878, 5.288], [1.15, 9.013, 8.449], [5.286, 2.954, 12.665], [6.254, 6.495, 9.276], [2.187, 6.271, 7.941], [0.004, 4.127, 11.722], [2.831, 1.255, 10.819], [5.723, 0.973, 8.229], [9.51, 8.318, 9.802], [2.588, 10.314, 10.206], [6.803, 7.678, 8.301], [1.872, 5.429, 5.475], [10.202, 9.527, 8.933], [5.679, 7.827, 7.132], [2.973, 0.996, 12.492], [5.149, 3.364, 6.202], [10.038, 2.383, 5.808], [9.385, 9.998, 7.651], [8.171, 4.303, 7.629], [5.798, 0.552, 6.647], [3.994, 1.969, 9.988], [9.48, 3.697, 8.378], [8.848, 3.365, 5.268], [9.55, 1.682, 12.063], [4.233, 8.568, 6.937], [8.112, 8.618, 10.603], [9.107, 3.089, 9.808], [7.244, 10.468, 6.267], [8.555, 5.945, 5.498], [9.135, 7.288, 6.217], [1.555, 2.234, 10.737], [5.261, 2.32, 9.032], [8.223, 7.359, 7.576], [0.26, 7.228, 6.394], [1.817, 6.752, 6.43], [8.934, 8.699, 5.415], [9.898, 0.203, 11.553], [0.999, 1.369, 23.296], [5.043, 4.833, 19.535], [3.593, 3.119, 22.211], [9.832, 8.502, 19.482], [8.842, 6.619, 22.188], [5.914, 1.488, 18.059], [2.477, 4.868, 21.915], [3.42, 5.981, 19.963], [7.722, 4.87, 21.903], [1.576, 0.167, 16.433], [4.964, 3.123, 23.684], [7.406, 10.114, 23.721], [6.258, 1.368, 23.307], [0.766, 10.131, 19.387], [3.594, 6.621, 22.208], [8.275, 4.908, 19.431], [8.84, 10.119, 22.187], [2.151, 3.117, 23.732], [0.834, 5.366, 15.18], [0.611, 1.885, 17.437], [2.996, 1.283, 18.014], [6.259, 4.869, 23.304], [10.208, 3.119, 23.663], [1.003, 4.867, 23.298], [5.138, 2.653, 15.854], [3.442, 10.028, 20.122], [7.84, 5.037, 17.469], [5.004, 1.375, 21.726], [5.004, 8.369, 21.724], [7.407, 6.619, 23.719], [2.149, 6.62, 23.725], [5.285, 5.368, 17.435], [7.723, 8.368, 21.9], [10.251, 1.372, 21.706], [6.437, 7.93, 16.267], [8.992, 2.986, 20.107], [10.251, 8.373, 21.708], [6.52, 6.223, 19.767], [6.137, 10.4, 19.951], [6.26, 8.367, 23.303], [9.815, 5.091, 16.362], [7.407, 3.12, 23.721], [1.003, 8.37, 23.295], [3.998, 3.087, 20.041], [3.592, 10.122, 22.207], [4.963, 10.122, 23.679], [7.795, 8.622, 18.482], [2.148, 10.12, 23.728], [4.376, 1.184, 19.411], [9.014, 6.68, 20.116], [7.407, 1.475, 19.534], [6.668, 3.516, 19.62], [10.21, 6.62, 23.662], [4.963, 6.621, 23.684], [1.227, 3.179, 19.79], [6.181, 8.368, 19.756], [10.294, 5.042, 18.341], [3.931, 2.548, 14.057], [2.44, 1.95, 15.538], [1.528, 5.148, 19.561], [8.84, 3.12, 22.188], [0.055, 1.573, 19.508], [2.475, 1.372, 21.913], [10.251, 4.868, 21.71], [4.693, 10.102, 16.611], [2.478, 8.373, 21.915], [5.001, 4.874, 21.725], [8.872, 10.343, 20.155], [10.207, 10.125, 23.661], [7.722, 1.369, 21.91], [10.107, 8.295, 17.538], [8.515, 8.834, 16.617], [1.193, 7.353, 19.552], [8.605, 6.797, 15.915], [3.671, 5.377, 16.442], [3.524, 4.424, 14.896], [9.268, 3.302, 15.8], [2.382, 9.107, 17.43], [7.482, 0.381, 15.985], [4.712, 8.123, 18.599], [9.34, 1.623, 16.423], [2.577, 4.524, 17.74], [2.041, 10.055, 14.647], [2.514, 6.376, 12.656], [2.267, 2.78, 17.211], [10.019, 10.427, 16.037], [5.131, 0.754, 14.321], [3.645, 7.049, 15.839], [4.046, 8.397, 16.914], [6.409, 5.435, 14.845], [2.127, 5.206, 13.928], [5.726, 0.923, 16.005], [2.224, 8.904, 19.281], [6.73, 6.144, 16.343], [8.808, 1.385, 18.175]]}, "structure_after_r2SCAN": {"cell_angstrom": [10.5, 10.5, 29.0], "elements": "O O O O O Si Si O O O O O O O Si O O Si O O O Si Si Si Si O O Si O O O Si O Si O O O O O O O Si O O O Si O Si O O Si Si O O Si O Si O O Si Si O O O Si O Si O O Si O Si Hf Hf Hf Hf Hf O O O O Hf O O Hf O Hf Hf Hf O O O O Hf O Hf O O O O O O O O O O O O O O O Hf Hf O Hf O Hf O O O Hf O Hf O O O O Hf O Hf O Hf Hf Hf O O O O O O O O O Hf O O Ga O O O O O Ga O O O Ga O O O Ga O Ga W Ga W O", "tags": "11101111001111100001111010001011000001101101100001000001001011000110000121212121212221212211122211122221221121121221221211112211111121221221221111111111111111111111111", "positions_angstrom": [[3.148, 8.976, 12.61], [2.369, 7.793, 10.428], [2.123, 4.672, 10.079], [6.349, 4.383, 5.75], [7.07, 8.918, 9.365], [3.269, 7.613, 11.762], [1.556, 3.766, 11.308], [4.826, 7.484, 11.34], [3.03, 7.819, 6.102], [0.044, 4.913, 8.48], [10.291, 0.26, 9.971], [7.9, 3.646, 12.053], [8.555, 9.781, 11.664], [5.888, 5.149, 11.459], [2.193, 10.182, 13.029], [4.617, 9.996, 6.27], [5.6, 1.878, 5.756], [1.66, 4.864, 8.537], [2.139, 3.711, 7.504], [2.42, 3.744, 12.69], [7.478, 7.355, 11.401], [6.359, 3.617, 11.548], [2.468, 8.976, 9.367], [7.954, 4.515, 6.014], [6.1, 6.614, 10.883], [3.749, 8.804, 8.451], [10.024, 2.492, 7.436], [2.183, 3.877, 5.883], [6.365, 2.914, 10.066], [4.959, 3.397, 7.829], [0.685, 10.134, 12.394], [9.278, 3.146, 11.419], [3.728, 3.622, 5.453], [8.817, 10.15, 6.15], [9.662, 0.844, 5.418], [1.021, 2.878, 5.288], [1.15, 9.013, 8.449], [5.378, 2.882, 12.574], [6.267, 6.486, 9.265], [2.187, 6.271, 7.941], [0.032, 4.142, 11.735], [2.852, 1.299, 10.777], [5.723, 0.973, 8.229], [9.524, 8.316, 9.801], [2.599, 10.377, 10.143], [6.803, 7.678, 8.301], [1.872, 5.429, 5.475], [10.202, 9.527, 8.933], [5.679, 7.827, 7.132], [3.015, 1.046, 12.435], [5.149, 3.364, 6.202], [10.038, 2.383, 5.808], [9.385, 9.998, 7.651], [8.171, 4.303, 7.629], [5.798, 0.552, 6.647], [4.018, 2.039, 9.984], [9.48, 3.697, 8.378], [8.848, 3.365, 5.268], [9.569, 1.686, 12.057], [4.233, 8.568, 6.937], [8.131, 8.607, 10.605], [9.149, 3.082, 9.812], [7.244, 10.468, 6.267], [8.555, 5.945, 5.498], [9.135, 7.288, 6.217], [1.56, 2.259, 10.704], [5.287, 2.331, 9.019], [8.223, 7.359, 7.576], [0.26, 7.228, 6.394], [1.817, 6.752, 6.43], [8.934, 8.699, 5.415], [9.917, 0.203, 11.547], [1.436, 1.634, 23.045], [5.42, 5.088, 19.303], [4.031, 3.384, 21.96], [10.285, 8.714, 19.187], [9.279, 6.884, 21.937], [6.256, 2.051, 17.856], [2.914, 5.133, 21.665], [3.778, 6.185, 19.709], [8.159, 5.135, 21.652], [1.792, 0.354, 16.412], [5.401, 3.388, 23.434], [7.844, 10.378, 23.47], [6.696, 1.632, 23.056], [1.185, 10.344, 18.731], [4.032, 6.886, 21.957], [8.636, 5.214, 19.203], [9.277, 10.384, 21.936], [2.588, 3.382, 23.481], [1.108, 5.679, 15.114], [0.817, 2.131, 17.239], [3.285, 1.566, 17.712], [6.696, 5.134, 23.054], [10.646, 3.384, 23.412], [1.44, 5.132, 23.047], [5.334, 3.014, 15.647], [3.762, 10.3, 19.866], [8.08, 5.472, 17.275], [5.441, 1.64, 21.475], [5.441, 8.634, 21.473], [7.845, 6.884, 23.468], [2.586, 6.884, 23.474], [5.614, 5.455, 17.236], [8.16, 8.633, 21.649], [10.688, 1.637, 21.455], [6.837, 8.31, 16.105], [9.383, 3.245, 19.869], [10.689, 8.638, 21.457], [6.894, 6.519, 19.551], [6.508, 10.698, 19.621], [6.697, 8.632, 23.052], [10.042, 5.388, 16.196], [7.844, 3.385, 23.47], [1.44, 8.635, 23.045], [4.383, 3.321, 19.784], [4.029, 10.387, 21.956], [5.4, 10.387, 23.428], [8.253, 8.888, 18.276], [2.585, 10.385, 23.478], [4.684, 1.42, 19.074], [9.429, 6.953, 19.889], [7.714, 1.841, 19.34], [7.071, 3.838, 19.48], [10.647, 6.885, 23.411], [5.4, 6.886, 23.433], [1.59, 3.379, 19.508], [6.608, 8.644, 19.511], [10.567, 5.267, 18.169], [4.018, 2.656, 13.99], [2.524, 2.164, 15.36], [1.858, 5.346, 19.35], [9.277, 3.385, 21.937], [0.347, 1.77, 19.237], [2.913, 1.636, 21.662], [10.688, 5.132, 21.459], [5.388, 10.452, 16.99], [2.915, 8.638, 21.664], [5.439, 5.139, 21.474], [9.401, 10.601, 19.909], [10.644, 10.39, 23.41], [8.159, 1.634, 21.659], [10.471, 8.231, 17.24], [8.937, 8.935, 16.358], [1.612, 7.619, 19.296], [8.809, 6.997, 15.546], [4.013, 5.549, 16.248], [3.72, 4.625, 14.715], [9.556, 3.595, 15.648], [2.926, 9.249, 17.079], [7.743, 1.076, 15.564], [5.049, 8.312, 18.492], [9.489, 1.872, 16.177], [2.822, 4.79, 17.496], [2.11, 10.193, 14.608], [2.615, 6.423, 12.544], [2.419, 3.058, 17.004], [10.198, 10.616, 15.954], [5.004, 0.838, 14.53], [4.605, 7.196, 15.736], [4.698, 8.744, 16.704], [6.68, 5.666, 14.598], [2.247, 5.276, 13.81], [6.013, 1.358, 15.946], [2.744, 9.054, 18.928], [6.888, 6.46, 16.078], [9.046, 1.655, 17.963]]}, "run_times": ["melt and quench of 2 cells with the learned potential PET-MAD, 64 runs (167 atoms): 2,090 to 6,713 s each on 4 vCPUs (AMD EPYC, Intel Xeon).", "r²SCAN relaxation, 127 runs (167 atoms): 114 to 1,337 s each on 16 vCPUs (AMD EPYC, Intel Xeon).", "HSE06 single point, 4 runs (167 atoms): 432 to 1,443 s each on 16 vCPUs (AMD EPYC, Intel Xeon)."]}